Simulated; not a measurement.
{"formula": "Sr2RhHfO6", "space_group": "Fm-3m", "property": "Bader charges", "method": {"name": "r²SCAN, with Bader's analysis of the density", "program": "our DFT code", "known_error": "In our tests on over 100 crystals, our DFT code's and VASP's mean charges of an element differed by 0.01 e in the median, and by about 0.3 e at most, in perchlorates, where our DFT code's match a calculation with all the electrons."}, "notes": ["A Bader charge is not an oxidation state: in a salt it's usually smaller, and in an alloy it also counts how the atoms share the space.", "Our own script averages the atoms' charges, and gives any maximum of the density on a bond between two like atoms of a non-metal or metalloid to those atoms.", "Electrons between the atoms, as in an electride, count as an atom's unless the density has a maximum there.", "The values leave out spin–orbit coupling.", "The remaining notes are on the crystal's structure and ground state.", "Without a U, r²SCAN can turn an insulating oxide or halide with moments into a metal.", "The magnetic orders were compared without spin–orbit coupling, which is strong on Rh, and can change which is lowest.", "r²SCAN can give a metal moments that are too large, or that the real one lacks, and can choose the wrong order."], "caution": "The crystal's structure or ground state is in some doubt; see the notes after the results.", "values": {"mean_charges_e": {"Sr": 1.64, "Rh": 1.68, "Hf": 2.63, "O": -1.27}, "mean_basin_volumes_Å3": {"Sr": 16.4, "Rh": 10.3, "Hf": 9.4, "O": 12.7}}, "structure": {"cell": {"a": 8.019}, "sites": [["Sr", "8c", 0.25, 0.25, 0.25], ["Rh", "4a", 0, 0, 0], ["Hf", "4b", 0.5, 0.5, 0.5], ["O", "24e", 0.2456, 0, 0]], "relaxed_in": "r²SCAN", "starting_structure": "a calculated one from the Alexandria database"}, "ground_state": {"method": "r²SCAN", "program": "our DFT code", "energy_above_hull_meV_per_atom": 9, "magnetic_order": "ferromagnetic"}, "notes_on_the_results": {"notes": ["The remaining notes are on the crystal's structure and ground state.", "The Rh ions lie on a symmetry axis and, by a rough count from the net moment, may have their d level partly filled. Uniform strains that split it led to no clearly lower state, but no run started from a Jahn–Teller distortion that alternates from ion to ion. So r²SCAN could have missed a gap that needs such a distortion, or an order of the orbitals or charges."]}, "run_times": {"this_property": ["Our DFT code, r²SCAN single point with Bader charges (10 atoms, 1,024 k-points, spin-polarised): 40 s on 4 vCPUs (AMD EPYC)."]}}